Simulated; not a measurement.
{"formula": "GdRh2Si2", "space_group": "I4/mmm", "property": "altermagnetism and spin splitting", "method": {"name": "r²SCAN", "program": "dft", "known_error": "Its classing of a given order agreed with a second analysis for all 137 antiferromagnets in our tests, so it is as sure as the calculated order and structure."}, "notes": ["The remaining notes are on the crystal's structure and ground state.", "r²SCAN can choose the wrong magnetic order in a metal."], "structure": {"cell": {"a": 4.049, "c": 10.022}, "sites": [["Gd", "2a", 0, 0, 0], ["Rh", "4d", 0, 0.5, 0.25], ["Si", "4e", 0, 0, 0.3765]], "relaxed_in": "r²SCAN", "starting_structure": "a calculated one from the Materials Project"}, "values": {"is_altermagnet": false, "largest_spin_moment_within_a_sphere_μB": 7.14}, "ground_state": {"method": "r²SCAN", "program": "dft", "energy_above_hull_meV_per_atom": 0, "magnetic_order": "antiferromagnetic"}, "notes_on_the_results": {"notes": ["In the calculated order, spins are parallel out to 5.73 Å, and opposed in all of the Gd–Gd pairs at 5.77 Å and in none at 8.10 Å. The real crystal's pattern can be another.", "It isn't an altermagnet, since a translation takes one spin's atoms to the other's, which makes the two spins' bands the same at every k-point. None of the orders that were searched is one."]}}